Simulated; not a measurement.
{"formula": "SrZnF4", "space_group": "I4_1/a", "property": "point defect", "of": {"defect": "La on Sr's site"}, "method": {"name": "r²SCAN supercell at one k-point, searched from several starting structures in PBEsol, corrected for its size, and set against HSE06's band edges", "program": "VASP 6.6.1, with our DFT code for the band edges and the permittivity, and pydefect 0.10.1 for the correction"}, "notes": ["Charges from +1 to −1 were calculated, in a supercell of 60 atoms whose images lie 10.4 Å apart. There, at one mean-value k-point, away from Γ, VASP relaxed ten defect structures with PBEsol, and then, with r²SCAN, the best at each charge that the defect held. A relaxation stops, often at its first step in the second functional, once it is predicted to gain under 4 meV more in the first or 8 meV in the second, and that gain is counted. One that runs out of steps may have up to 50 meV left. The size correction (after Kumagai and Oba) uses a static permittivity of 8.0 to 11.6 by axis.", "Only the nearest neighbours are listed, so longer bonds may be left out.", "The remaining notes are on the crystal's structure and ground state.", "The gap of a halide in r²SCAN is typically 25 to 35% too narrow, by our tests."], "caution": "Some of these results are doubtful; see the notes after them.", "values": {"stable_charges": null, "transition_levels": null, "formation_energy_with_fermi_level_at_valence_band_top_eV": null, "formation_energy_with_fermi_level_in_mid_gap_eV": null}, "structure": {"origin_choice": 2, "cell": {"a": 5.445, "c": 11.635}, "sites": [["Sr", "4a", 0, 0.25, 0.125], ["Zn", "4b", 0, 0.25, 0.625], ["F", "16f", 0.1638, -0.0036, 0.7103]], "relaxed_in": "r²SCAN", "starting_structure": "a measured one from the Crystallography Open Database"}, "ground_state": {"method": "r²SCAN", "program": "our DFT code", "energy_above_hull_meV_per_atom": 17, "magnetic_order": "none"}, "notes_on_the_results": {"notes": ["The band edges are HSE06's, by our DFT code, 7.6 eV apart. Aligned by the mean electrostatic potential, HSE06's valence-band top lies 1.23 eV below r²SCAN's, and its conduction-band bottom 0.48 eV above r²SCAN's, whose gap is 5.89 eV with the supercell's settings. Unless it is said below, a deep level stays put while those edges move, so its depth changes by that edge's shift.", "The defect's levels aren't settled, since at a charge of −1 the whole cell rearranged. Started from the same rearrangement, the perfect supercell gains nothing that matters in PBEsol, so the rearrangement is the defect's own, and reaches too far for this cell.", "The study goes on without counting those runs of the defect, so none of the numbers below is settled. That leaves no calculated state at a charge of −1, though one there may be stable. It may lie far lower, so any formation energy below may be far too high, and any charge beyond those that were calculated is a guess. As the Fermi level rises through the gap, the defect's charge goes from +1 to 0. (+1/0) lies 6.35 eV above the valence-band top and 1.26 eV below the conduction-band bottom: its electron traps itself on a single Zn (one with 4 F neighbours). That comes from the closed shell's own orbital, counted from the band edge, which avoids the self-interaction that spreads such a carrier. This level moves with that edge, so HSE06's shift is no part of its depth.", "At a charge of +1, it has 8 F at 2.41 to 2.45 Å, where Sr had 8 F at 2.48 to 2.50 Å. At a charge of 0 the defect has the trapped electron. 59% of its orbital is on one Zn, with 24% in all on three F nearby. The Zn's 4 bonds to F, of 1.91 to 1.96 Å, lengthen by between 0.10 and 0.44 Å. The Zn moves 0.25 Å relative to those neighbours.", "Formation energy, not settled: −1.17 eV with the Fermi level in mid-gap (−4.97 eV at the valence-band top and 1.38 eV at the conduction-band bottom), under the conditions of growth that favour the defect most, with chemical potentials, counted from the elements at 0 K, of −6.37 eV for La and −4.95 eV for Sr, in equilibrium with elemental Zn, solid SrF₂ from the Materials Project, solid ZnF₂ from the Materials Project and solid LaF₃ from the Materials Project. Where the energy is below zero, the defect would form until it had moved the Fermi level. These energies put the crystal 17 meV per atom above its competing phases of other formulas, which is within the functional's error, so it is taken as level with them, which narrows the chemical potentials' range or fixes them.", "At a charge of 0 the defect can capture a hole from the valence-band top, which frees 6.35 eV. Its luminescence isn't settled, since its levels aren't, so these numbers are only for information. The atoms then move, by 6.9 amu^½ Å in mass-weighted distance, and give 2.65 eV to phonons, so the emission peaks at 3.70 eV. Of that relaxation, 0.64 eV is the correction for the cell's size, mostly for the ions' polarisation beyond it. The motion and its forces are only those within the cell. By the forces that set off that motion, the phonons' mean energy is 36 meV, and so the Huang–Rhys factor is 73. That makes the band 0.73 eV wide at half its height in the cold, and 0.94 eV at 300 K. The two states' parabolas cross 1.3 eV up, which is the classical barrier to capture without light. Any error in HSE06's gap passes into these energies.", "At a charge of −1 at least one starting structure didn't settle, or rearranged the whole cell, and is left out. Where La has a partly filled d or f shell, its levels are less sure, since r²SCAN misplaces such a shell. At a charge of −1 the extra electrons spread widely from each of the search's usual starting structures that settled in PBEsol, whose conduction band lies too low. So four distorted starting structures were relaxed again at a k-point where that band lies 0.91 eV higher. The lowest structure that kept those electrons localised is the best at that charge back at the usual k-point, but its distortion reaches too far for this cell. A DX centre isn't ruled out.", "These further numbers aren't settled. A state at a charge of −1 isn't counted, since the whole cell rearranged. If it is counted, then by r²SCAN's own states, at +1 and −1, without the trapped one, (+1/−1) lies 1.32 eV below the conduction-band bottom.", "Another form of this crystal is 2 meV per atom lower, so this one may be unstable to a distortion that this supercell can't hold."], "on_the_method": {"known_error": "Twenty donors' levels were 0.15 eV from measured ones on average, but the seven deeper than 0.1 eV were 0.4 off and the worst 1.4; formation energies were 0.5 eV off for Schottky and Frenkel pairs, nearly all in halides, and a like calculation of neutral oxygen vacancies was 0.8 eV off."}}, "run_times": {"this_property": ["Our DFT code, r²SCAN single point (12 atoms, 75 k-points): 8 s on 4 vCPUs (AMD EPYC).", "Our DFT code, HSE06 single point with band energies (12 atoms, 32 k-points, bands at 1 k-point): 25 s on 16 vCPUs (AMD EPYC).", "Our DFT code, r²SCAN single point with band energies (12 atoms, 128 k-points, bands at 4 k-points): 9 s on 4 vCPUs (AMD EPYC).", "Our DFT code, r²SCAN DFPT Γ-point phonons, permittivity and Born charges with their ground state (12 atoms, 75 k-points, further k-points of its own for the field's response): 16 s on 16 vCPUs (AMD EPYC).", "pydefect, finite-size charge corrections, 19 runs: 2 to 3 s each on 4 vCPUs (AMD EPYC), summing to 51 s.", "Its runs, timed or not, include those on the perfect crystal, and any on an element, but not those behind its hull of competing phases."]}}